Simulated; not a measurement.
{"formula": "Na2Ni2B12O21", "space_group": "C2/c", "property": "refractive index and optical absorption", "method": {"name": "r²SCAN+U by independent particles, moved to HSE06's gap, without excitons, local fields, phonons or spin–orbit coupling", "program": "dft", "known_error": "We have no test on magnets, and in our tests on 54 other crystals with direct gaps over 1.2 eV, it missed the refractive index measured below the gap by 3% on average."}, "notes": ["In a magnet one shift for all transitions is crude, and those within an ion's own shell, which colour many such crystals, are missing.", "The onsets share the error of HSE06's gap. In our tests on 44 magnetic insulators of 3d metals, HSE06 missed the measured gap, mostly an edge of absorption, by 0.7 eV on average, and was usually too wide.", "Coordinates of k are in the reciprocal axes of the conventional cell.", "The remaining notes are on the crystal's structure and ground state.", "In our tests on oxides of divalent Mn or Ni, the gap in r²SCAN with a U was mostly too narrow, by up to 1.8 eV.", "r²SCAN+U can choose the wrong magnetic order, or give one to a crystal that really has none."], "caution": "Some of these results are doubtful; see the notes after them.", "structure": {"cell": {"a": 22.803, "b": 4.487, "c": 17.073, "beta": 123.91}, "sites": [["Na", "8f", 0.141, 0.049, 0.4906], ["Ni", "8f", 0.0475, 0.0061, 0.1057], ["B", "8f", 0.0142, 0.4576, 0.8273], ["B", "8f", 0.0552, 0.4907, 0.9927], ["B", "8f", 0.0879, 0.1495, 0.7981], ["B", "8f", 0.1652, 0.2466, 0.2944], ["B", "8f", 0.1604, 0.4717, 0.1557], ["B", "8f", 0.2461, 0.3707, 0.8184], ["O", "4e", 0, 0.3645, 0.25], ["O", "8f", 0.0266, 0.3609, 0.4069], ["O", "8f", 0.0387, 0.2072, 0.9959], ["O", "8f", 0.0485, 0.2377, 0.7054], ["O", "8f", 0.0771, 0.2673, 0.8622], ["O", "8f", 0.1034, 0.3569, 0.5753], ["O", "8f", 0.1323, 0.2672, 0.1985], ["O", "8f", 0.1435, 0.05, 0.3344], ["O", "8f", 0.1938, 0.2834, 0.1202], ["O", "8f", 0.2079, 0.3159, 0.7246], ["O", "8f", 0.2217, 0.4259, 0.3558]], "relaxed_in": "r²SCAN+U (U = 2.4 eV on Ni)", "starting_structure": "a measured one from the Crystallography Open Database"}, "values": {"refractive_index_at_long_wavelengths": 1.6, "electronic_permittivity": 2.57, "refractive_index_at_589_nm": 1.61, "refractive_index_at_589_nm_by_polarisation": {"at 4° from a": 1.59, "along b": 1.61, "nearly perpendicular to the ab plane": 1.64}, "birefringence_at_long_wavelengths": 0.053, "birefringence_at_589_nm": 0.054, "abbe_number": 75, "onset_of_direct_absorption_at_1_per_μm_eV": 5.5, "onset_above_band_gap_eV": 0.06, "onset_of_direct_absorption_at_10_per_μm_eV": 7.95, "direct_absorption_at_589_nm_per_μm": 0, "efficiency_of_an_ideal_solar_cell_0.5_μm_thick_by_direct_absorption_percent": 0.0}, "ground_state": {"method": "r²SCAN+U", "program": "dft", "energy_above_hull_meV_per_atom": 0, "magnetic_order": "antiferromagnetic"}, "notes_on_the_results": {"notes": ["Every transition is moved up by 1.31 eV, which makes the least direct gap 5.44 eV, as in HSE06. That is also its band gap.", "The transition across r²SCAN+U's least direct gap, at the zone-boundary point k = (0.5, 0.5, 0), is weak: its Kane energy 2|p|²/m is 0.02 eV, as a mean over polarisations. That is summed over the 2 transitions within about 0.03 eV of the lowest. No transition at that point up to 3.0 eV higher has a mean Kane energy of 1 eV.", "Some polarisation reaches 1 per μm at 5.44 eV, but from 5.66 to 5.91 eV none does, and only at 6.20 eV do they all. The first polarisation lies along b and the last along a, 90° apart. In between, the strongest absorption falls back to 0.00 per μm, at 5.74 eV.", "Up to 12 eV, the mean ε₂, smoothed by 0.1 eV, has a peak of 2.2 at 10.9 eV.", "A weaker band lies below the main absorption, and the onset at 1 per μm may be either's."]}, "run_times": {"this_property": ["HSE06 single point with band energies (74 atoms, 12 k-points, bands at 3 k-points, spin-polarised): 2.0 min on 32 vCPUs (AMD EPYC).", "r²SCAN+U single point with independent-particle optics (74 atoms, 60 k-points, 15-point k-mesh for the optics, 413 bands, k·p interpolation between the k-points, spin-polarised): 3.0 min on 16 vCPUs (AMD EPYC).", "r²SCAN+U single point with independent-particle optics (74 atoms, 60 k-points, 1 k-point for the optics, 131 empty bands, spin-polarised): 7.1 min on 16 vCPUs (AMD EPYC).", "Together these used 3.8 vCPU-hours."]}}